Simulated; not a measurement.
{"formula": "Pd2CuAl", "space_group": "P4/mmm", "property": "electric field gradients and quadrupole couplings", "method": {"name": "r²SCAN", "program": "our DFT code", "known_error": "In our tests on 74 crystals, 83 quadrupole couplings of various elements lay typically 10% from the measured ones, and within 25% four times in five, though small ones can be far off."}, "notes": ["The gradients are for atoms at rest. Vzz is the tensor's principal value of largest size. A coupling is the size of eQVzz/h, for the isotope's tabulated quadrupole moment Q (Stone, IAEA, INDC(NDS)-0833, 2021).", "The gradient at Pd is what is left of large parts that cancel. In our repeats of gradients over 0.3 × 10²¹ V/m² that passed our other checks, our DFT code's and VASP's sizes differed by over a quarter at 3 of 36 sites of Pd and 12 of 55 of Pt."], "caution": "Some of these results are doubtful; see the notes after them.", "structure": {"cell": {"a": 3.977, "c": 3.433}, "sites": [["Pd", "2e", 0, 0.5, 0.5], ["Cu", "1a", 0, 0, 0], ["Al", "1c", 0.5, 0.5, 0]], "relaxed_in": "r²SCAN", "starting_structure": "a calculated one from the Open Quantum Materials Database"}, "values": {"sites": {"Pd": {"Vzz_1e21_V_per_m2": -7.81, "asymmetry": 0.41, "isotope": "105Pd", "quadrupole_coupling_size_MHz": 125, "highest_NQR_line_MHz": 36.3}, "Cu": {"Vzz_1e21_V_per_m2": -3.19, "asymmetry": 0.0, "Vzz_axis": "along c", "isotope": "63Cu", "quadrupole_coupling_size_MHz": 17.0, "highest_NQR_line_MHz": 8.48}, "Al": {"Vzz_1e21_V_per_m2": -0.3, "asymmetry": 0.0, "isotope": "27Al", "quadrupole_coupling_size_MHz": 1.07, "highest_NQR_line_MHz": 0.32}}}, "ground_state": {"method": "r²SCAN", "program": "our DFT code", "energy_above_hull_meV_per_atom": 18, "magnetic_order": "none"}, "notes_on_the_results": {"notes": ["By Löwdin's projections, Cu's d orbitals hold 9.75 electrons, and dxy + dx²−y² − (dxz + dyz)/2 − dz² is −0.02, with z along the axis of Vzz. These counts move charge from anions to cations, so they compare only between sites with like neighbours, and to about 0.03 electron. A positive imbalance makes Vzz more positive, but uneven p orbitals, which aren't counted, often outweigh it.", "At Pd and Al, a coarser mesh of k-points may change the gradient by up to a quarter, or by 0.04 × 10²¹ V/m² where it is small.", "The remaining notes are on the crystal's structure and ground state.", "The crystal lies 18 meV per atom above another structure of this formula, one from OQMD in space group I4/mmm."]}, "run_times": {"this_property": ["Our DFT code, r²SCAN single point with electric field gradients (4 atoms, 18,032 k-points): 36 s on 16 vCPUs (Intel Xeon).", "Our DFT code, r²SCAN single point with electric field gradients (4 atoms, 7,200 k-points): 64 s on 4 vCPUs (Intel Xeon).", "Our DFT code, r²SCAN single point (4 atoms, 3,744 k-points): 52 s on 4 vCPUs (Intel Xeon).", "Together these used 17 vCPU-minutes."]}}